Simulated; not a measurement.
{"material": "amorphous Si₇₉B₂₁ oxide", "family": "silicate glasses and oxynitrides", "design": {"base": "Si", "second": "B", "second_percent": 21, "third": null, "third_percent": 0, "fourth": null, "fourth_percent": 0, "nitrogen": 0}, "nominal_atomic_percent": {"B": 7.25, "O": 65.46, "Si": 27.29}, "method": "One cell of this glass, which learned potentials quenched from the melt and DFT then relaxed. One cell's values scatter about the glass's. Springs kept the hot anions from pairing. So fast a quench leaves more disorder than a real glass has, and the composition may really crystallise or unmix. VASP then calculated the cells in r²SCAN+rVV10 at one k-point, without spin. A cell counts as relaxed if no force is over 0.15 eV/Å. A learned potential proposes how the ions follow a strain or a field, and directions in which it slides are pinned. That can leave one cell's modulus a fifth too high. The moduli are Voigt's averages, an upper bound. Neighbours are counted within 1.32 times the cation's usual distance to its three nearest anions, and their means are over the cations. The mean bond length averages each kind of bond's median. The formation energy is from the elements' crystals and molecules, whose runs had their own cutoff and k-meshes, with no correction. The electrons' responses are plain r²SCAN's. The spectrum is of independent electrons on a finer mesh, with the empty bands raised by HSE06's shift. Tauc's line is fitted where α is 30,000 to 200,000 per cm, and no gap is given where it ends well below the cells' lowest transitions. The index is at 633 nm, from ε∞ in a finite field, with that spectrum's dispersion.", "check_against_measurements": {"summary": "Against measurements on dense films and bulk glasses of oxides and oxynitrides, this method's mean error, and its root-mean-square error in a change, were: density 1% low and 5% (45 cases); Young's modulus 18% low and 21% (29 cases); index 1% high and 3% (34 cases); dielectric constant κ 3% low and 37% (76 cases); Tauc gap 13% low and 23% (31 cases, and 1 with no value). Over amorphous materials of all sorts, they were 1% high and 2% for 50 bond lengths, and 1% high and 13% for 53 coordination numbers. No formation energy or thermal conductivity was compared.", "properties": {"density": {"bar": "met", "least_change_taken_as_resolved": "12%"}, "Young's modulus": {"bar": "missed, with an error in a change of 21% (23% among films), against a bar of 11% and 64% for predicting no change", "least_change_taken_as_resolved": "26%"}, "refractive index": {"bar": "missed, with an error in a change of 4.1% among films, against a bar of 3.5% and 19% for predicting no change", "least_change_taken_as_resolved": "7%"}, "dielectric constant κ": {"bar": "missed, with an error in a change of 37% (45% among films), against a bar of 15% and 90% for predicting no change", "least_change_taken_as_resolved": "45%"}, "Tauc gap": {"bar": "missed, with an error in a change of 23%, against a bar of 9% and 39% for predicting no change", "least_change_taken_as_resolved": "26%"}, "mean bond length": {"bar": "missed, with an error in a change of 2.7% among films, against a bar of 2% and 22% for predicting no change", "least_change_taken_as_resolved": "4%"}, "mean coordination number": {"bar": "missed, with an error in a change of 13% (15% among films), against a bar of 10% and 69% for predicting no change", "least_change_taken_as_resolved": "17%"}}}, "caution": "Some of these results are doubtful; see the notes after them.", "atoms_in_the_cell": {"B": 8, "O": 66, "Si": 27}, "density_g_per_cm3": 2.199, "youngs_modulus_gpa": 51.348, "mean_coordination": 3.743, "mean_bond_length_angstrom": 1.576, "formation_energy_ev_per_atom": -2.883, "static_dielectric_constant": 3.738, "refractive_index": 1.472, "tauc_gap_ev": 8.384, "bulk_modulus_gpa": 31.545, "shear_modulus_gpa": 20.895, "electronic_dielectric_constant": 2.144, "hse06_gap_between_levels_at_gamma_ev": 7.209, "failures": [], "structure_from_the_learned_potential": {"cubic_cell_side_angstrom": 11.251, "positions_angstrom": {"B": [[2.941, 3.017, 2.755], [0.023, 3.969, 6.993], [2.219, 11.032, 9.008], [9.0, 1.175, 9.143], [11.056, 0.015, 4.497], [4.732, 0.783, 5.511], [6.004, 8.357, 8.283], [8.439, 3.608, 9.584]], "O": [[10.578, 3.534, 3.914], [4.093, 11.072, 4.802], [0.412, 5.24, 6.706], [4.819, 0.012, 2.155], [10.249, 1.245, 8.602], [10.97, 10.041, 5.121], [0.2, 5.561, 2.344], [2.11, 10.051, 6.161], [6.401, 3.841, 4.223], [1.829, 3.751, 3.0], [7.283, 10.456, 2.153], [4.313, 1.139, 6.772], [10.664, 1.143, 5.151], [5.846, 1.375, 4.991], [6.315, 9.547, 8.904], [11.075, 9.111, 10.249], [0.301, 9.236, 1.666], [7.6, 4.536, 9.029], [8.439, 11.207, 9.39], [8.371, 2.271, 4.801], [6.317, 0.902, 0.249], [5.147, 5.371, 8.241], [1.628, 0.868, 8.587], [5.262, 6.114, 4.98], [0.745, 3.207, 7.872], [6.663, 0.569, 7.601], [8.214, 2.278, 9.342], [3.467, 5.034, 0.482], [0.841, 7.736, 6.018], [0.495, 5.003, 11.018], [4.161, 3.574, 2.458], [2.849, 1.662, 2.81], [8.678, 8.443, 3.177], [0.461, 2.443, 10.349], [10.877, 3.186, 1.401], [8.265, 9.825, 7.175], [7.177, 5.108, 6.471], [9.097, 9.362, 0.722], [0.068, 9.596, 7.721], [1.831, 7.029, 0.653], [5.783, 5.566, 1.595], [4.874, 7.692, 2.904], [9.501, 7.851, 8.444], [6.877, 1.737, 2.662], [8.942, 7.738, 5.806], [0.325, 0.091, 3.237], [7.758, 6.117, 4.12], [6.913, 7.967, 1.251], [4.725, 7.945, 8.191], [10.451, 7.149, 0.58], [3.139, 6.448, 9.614], [2.24, 10.879, 1.39], [6.009, 3.086, 7.406], [7.004, 7.607, 7.699], [3.998, 8.473, 5.221], [0.73, 7.167, 8.552], [6.6, 8.374, 4.773], [2.784, 10.03, 9.409], [2.835, 6.321, 7.121], [4.962, 1.683, 9.321], [10.154, 3.413, 6.422], [3.714, 1.486, 0.294], [9.47, 3.965, 10.412], [2.23, 9.538, 3.594], [4.458, 7.484, 0.362], [5.497, 3.389, 0.118]], "Si": [[6.485, 4.561, 7.829], [6.346, 0.455, 1.818], [8.457, 8.22, 7.273], [0.435, 1.937, 8.821], [5.163, 7.659, 4.488], [7.975, 9.043, 1.828], [3.204, 6.54, 11.198], [8.051, 7.684, 4.454], [3.988, 6.506, 8.256], [5.153, 1.87, 10.897], [3.426, 0.67, 1.659], [10.912, 3.626, 11.093], [5.537, 7.182, 1.526], [5.479, 1.636, 7.801], [9.931, 2.584, 5.046], [10.565, 8.754, 0.489], [6.65, 5.249, 4.947], [3.121, 9.795, 4.929], [7.405, 10.595, 8.308], [10.984, 8.425, 8.794], [6.879, 2.3, 4.18], [1.257, 10.222, 2.486], [0.252, 3.973, 2.689], [1.23, 6.582, 7.111], [0.654, 9.341, 6.238], [4.759, 4.375, 1.18], [0.458, 6.192, 0.868]]}}, "structure_relaxed_by_dft": {"cubic_cell_side_angstrom": 11.28, "positions_angstrom": {"B": [[2.959, 3.011, 2.76], [0.018, 3.982, 6.998], [2.216, 11.068, 9.025], [9.018, 1.182, 9.16], [11.086, 0.019, 4.516], [4.75, 0.783, 5.538], [6.015, 8.391, 8.291], [8.455, 3.623, 9.613]], "O": [[10.605, 3.535, 3.917], [4.116, 11.093, 4.83], [0.416, 5.254, 6.726], [4.839, 11.266, 2.152], [10.271, 1.249, 8.616], [11.003, 10.077, 5.151], [0.223, 5.559, 2.343], [2.118, 10.07, 6.176], [6.419, 3.857, 4.233], [1.826, 3.719, 2.99], [7.31, 10.479, 2.155], [4.332, 1.135, 6.806], [10.679, 1.151, 5.157], [5.852, 1.396, 5.017], [6.324, 9.587, 8.908], [11.103, 9.114, 10.281], [0.307, 9.26, 1.676], [7.611, 4.548, 9.05], [8.457, 11.238, 9.417], [8.383, 2.281, 4.81], [6.335, 0.904, 0.256], [5.163, 5.401, 8.259], [1.624, 0.877, 8.611], [5.28, 6.136, 5.0], [0.732, 3.208, 7.879], [6.697, 0.596, 7.628], [8.242, 2.291, 9.362], [3.484, 5.048, 0.476], [0.84, 7.758, 6.034], [0.495, 5.013, 11.044], [4.171, 3.591, 2.461], [2.901, 1.651, 2.832], [8.701, 8.468, 3.191], [0.446, 2.46, 10.362], [10.9, 3.193, 1.397], [8.279, 9.863, 7.192], [7.194, 5.115, 6.486], [9.128, 9.369, 0.731], [0.079, 9.613, 7.746], [1.843, 7.037, 0.651], [5.798, 5.58, 1.6], [4.892, 7.705, 2.911], [9.521, 7.889, 8.463], [6.873, 1.733, 2.679], [8.962, 7.773, 5.823], [0.33, 0.082, 3.253], [7.769, 6.142, 4.136], [6.936, 7.985, 1.267], [4.733, 7.97, 8.203], [10.492, 7.163, 0.599], [3.157, 6.467, 9.638], [2.245, 10.911, 1.398], [6.004, 3.106, 7.435], [7.021, 7.64, 7.713], [4.007, 8.493, 5.232], [0.724, 7.181, 8.569], [6.614, 8.397, 4.782], [2.784, 10.064, 9.416], [2.839, 6.343, 7.142], [4.984, 1.686, 9.355], [10.177, 3.43, 6.419], [3.733, 1.486, 0.309], [9.485, 3.977, 10.444], [2.245, 9.577, 3.606], [4.476, 7.497, 0.365], [5.508, 3.394, 0.123]], "Si": [[6.497, 4.581, 7.85], [6.366, 0.447, 1.824], [8.475, 8.256, 7.291], [0.427, 1.943, 8.838], [5.174, 7.68, 4.498], [8.002, 9.063, 1.837], [3.22, 6.557, 11.223], [8.07, 7.71, 4.47], [3.996, 6.531, 8.272], [5.17, 1.872, 10.932], [3.446, 0.657, 1.669], [10.929, 3.639, 11.119], [5.555, 7.198, 1.531], [5.496, 1.647, 7.831], [9.946, 2.592, 5.051], [10.601, 8.769, 0.499], [6.665, 5.265, 4.962], [3.136, 9.821, 4.946], [7.423, 10.636, 8.328], [11.012, 8.444, 8.819], [6.886, 2.309, 4.194], [1.264, 10.249, 2.495], [0.253, 3.968, 2.69], [1.23, 6.599, 7.126], [0.659, 9.365, 6.257], [4.774, 4.387, 1.184], [0.469, 6.199, 0.87]]}}, "notes_on_the_results": {"known_limit": "Over the 6 cells of amorphous Si₇₉B₂₁ oxide, 3 of the 44 B atoms have only two neighbours. The learned potential's fast quench often leaves such atoms, so boron's coordination here, and the properties that depend on it, needn't be a real glass's."}, "run_times": ["melt and quench on the learned potential PET-MAD-S 1.6 (with VASP's single points, to correct its pressure), 6 runs (96 to 104 atoms): 4,156 to 9,091 s each on 4 vCPUs (AMD EPYC, Intel Xeon).", "r²SCAN+rVV10 relaxation in VASP, 6 runs (96 to 104 atoms): 273 to 1,172 s each on 16 vCPUs (AMD EPYC, Intel Xeon).", "r²SCAN response to a field in VASP, 4 runs (96 to 101 atoms): 721 to 2,018 s each on 16 vCPUs (AMD EPYC, Intel Xeon).", "r²SCAN response to a field in VASP (again, by damped steps, as the Born charges had missed their sum rule), 3 runs (96 to 101 atoms): 879 to 1,903 s each on 16 vCPUs (AMD EPYC, Intel Xeon).", "r²SCAN+rVV10 force constants in VASP, 4 runs (96 to 101 atoms): 388 to 584 s each on 16 vCPUs (AMD EPYC, Intel Xeon).", "r²SCAN+rVV10 elastic constants in VASP, 6 runs (96 to 104 atoms): 499 to 1,132 s each on 16 vCPUs (AMD EPYC, Intel Xeon).", "HSE06 levels in VASP, 4 runs (96 to 101 atoms): 123 to 170 s each on 16 vCPUs (AMD EPYC, Intel Xeon).", "r²SCAN optical spectrum in VASP, 4 runs (96 to 101 atoms): 398 to 609 s each on 16 vCPUs (AMD EPYC)."]}